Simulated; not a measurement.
{"material": "amorphous Ge₈Sb₂Te₁₁", "nominal_atomic_percent": {"Ge": 38.1, "Sb": 9.52, "Te": 52.38}, "how_its_cells_were_made": "A learned potential (a NEP) cooled 6 melts of about 102 atoms (starting temperature 1200 K) at 0.7 to 6.3 K/ps, under 0.3 GPa, and another, PET-MAD, annealed them. VASP, in r²SCAN+rVV10 without spin, then relaxed each glass's atoms and volume at 0 K. The melts were cooled under a load, which was chosen to bring six trial glasses near their measured densities. So fast a quench leaves more disorder than a real glass has, and the composition may really crystallise or unmix.", "cells": 6, "density": {"method": "The volume that VASP's r²SCAN+rVV10 gave after the learned potential's quench.", "known_error": "It was about 4% under the measured density in 32 chalcogenide glasses and films.", "g_per_cm3": 5.6}, "thermal_conductivity": {"method": "Calculated by the harmonic theory of Allen and Feldman, in r²SCAN+rVV10 without spin, by our plane-wave PAW DFT code. That relaxed each cell's atoms again at its volume, to 0.003 eV/Å, and found its force constants by perturbation theory, at 300 eV and Γ. They were interpolated to 4×4×4 wavevectors. The long-ranged forces of the Born charges are left out in every cell, where the filled and empty levels at that k-point, which may be a defect's, lie within 0.5 eV, and the levels there are smeared by 0.05 eV. A mode's diffusivity sums its couplings to the others by the heat flux, and we gave that sum's delta function a Gaussian's standard deviation of 0.29 to 0.31 meV, which is four spacings of the lower half of the modes. The modes have Bose–Einstein statistics, and the structure is frozen at every temperature. Anharmonicity, the long free paths of sound waves, any electrons' heat and a film's interfaces are left out.", "known_error": "It usually reads low, and it failed its check on changes. For about 35 chalcogenide glasses and films at room temperature, it gave a median of about 0.75 of the measured value, and 0.6 to 1.15 for eight in ten. Most bulk selenides read about 0.7, as did Ge₂Sb₂Te₅, the best-measured film, while one laboratory's films and two Te-rich glasses mostly read high. It followed the changes among bulk Ge–Ga–Se glasses, but among like tellurides it did worse than assuming none. Other temperatures are unchecked, and many such glasses soften or crystallise below 600 K.", "numerical_tests": "In tests on about ten chalcogenide cells, another k-point moved the value at 300 K by up to 4%, and the recommended 500 eV by about 1% at most. Leaving out the Born charges' forces lowered it by 2 to 6%. VASP's force constants, with our own sum, gave 7% more in one cell. Twice the atoms moved GeSe₂'s by −1 ± 3%.", "cautions": ["Some of these results are doubtful; see the notes after them."], "at_300_k_w_per_m_k": 0.169, "its_standard_error_over_the_cells": 0.003, "by_cell_at_300_k_w_per_m_k": {"1": 0.178, "2": 0.176, "3": 0.17, "4": 0.16, "5": 0.165, "6": 0.168}, "thermal_diffusivity_at_300_k_mm2_per_s": 0.132, "by_temperature_w_per_m_k": {"100 K": 0.158, "150 K": 0.165, "200 K": 0.167, "250 K": 0.169, "300 K": 0.169, "400 K": 0.17, "500 K": 0.17, "600 K": 0.171}, "notes_on_the_results": {"cautions": ["In cells 2, 3 and 6, some interpolated modes away from Γ are imaginary, and are left out.", "Cell 5: It had an imaginary mode of 9.4 cm⁻¹ at Γ, and was pushed along that and relaxed again."]}}, "minimum_thermal_conductivity": {"method": "Cahill and Pohl's formula, for comparison, with the speeds of sound from Voigt's averages of VASP's r²SCAN+rVV10 elastic constants. For those a learned potential proposed how the ions follow a strain.", "known_error": "It reads high. For about 35 chalcogenides, the value at 300 K was a median 1.3 times the measured one, and 1.1 to 2.1 for eight in ten. Such cells' Young's moduli average about 14% under the measured ones, so the speeds are probably a little low.", "longitudinal_and_transverse_speeds_km_per_s": [2.5, 1.33], "at_300_k_w_per_m_k": 0.28, "at_high_temperature_w_per_m_k": 0.29}, "thermodynamics": {"method": "Our harmonic sums over the same r²SCAN+rVV10 modes of our DFT code, at constant volume.", "known_error": "They weren't checked against measurements. They leave out anharmonicity, expansion, the glass transition and the configurational entropy.", "heat_capacity_j_per_g_k": {"100 K": 0.189, "150 K": 0.211, "200 K": 0.221, "250 K": 0.226, "300 K": 0.228, "400 K": 0.231, "500 K": 0.233, "600 K": 0.233}, "vibrational_entropy_at_300_k_j_per_k_and_mole_of_atoms": 46.8, "zero_point_energy_mev_per_atom": 19.8}, "vibrations": {"method": "Our sums over the same harmonic r²SCAN+rVV10 modes and Allen–Feldman diffusivities of our DFT code, with the cells pooled. A participation ratio is 1 where all atoms share a mode's energy equally.", "known_error": "They weren't checked against measurements. In four cells of various glasses, VASP's wavenumbers agreed within about 5 cm⁻¹ (root mean square). So small a cell describes the lowest band poorly, and overstates a localised mode's participation ratio.", "columns": ["per cent of the modes", "their mean diffusivity in mm²/s", "per cent of the conductivity at 300 K", "their mean participation ratio at Γ"], "by_wavenumber_per_cm": {"0 to 20": [2.3, 0.607, 11.0, 0.38], "20 to 40": [10.2, 0.303, 24.0, 0.48], "40 to 60": [15.0, 0.215, 25.0, 0.49], "60 to 80": [15.2, 0.163, 19.1, 0.49], "80 to 100": [10.3, 0.102, 8.0, 0.35], "100 to 120": [6.8, 0.057, 3.0, 0.21], "120 to 140": [8.2, 0.059, 3.6, 0.25], "140 to 160": [9.3, 0.046, 3.2, 0.21], "160 to 180": [9.1, 0.034, 2.3, 0.18], "180 to 200": [5.5, 0.013, 0.5, 0.08], "200 to 220": [4.2, 0.008, 0.2, 0.05], "220 to 240": [2.8, 0.005, 0.1, 0.04], "240 to 260": [0.9, 0.002, 0.0, 0.03], "260 to 280": [0.2, 0.0, 0.0, 0.02]}}, "notes_on_the_results": {"remarks": ["3 of the 6 melts showed Bragg peaks at first, and ended amorphous only when cooled again, faster."]}, "run_times": ["melt and quench on a learned NEP in LAMMPS, and an anneal on PET-MAD-S 1.6, 6 runs (98 to 103 atoms): 1,453 to 1,973 s each on 4 vCPUs (AMD EPYC).", "r²SCAN+rVV10 relaxation, perturbation theory and Allen–Feldman sums in our DFT code, 6 runs (98 to 103 atoms): 1,027 to 3,132 s each on 16 vCPUs (AMD EPYC)."]}